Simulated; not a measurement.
{"step": "PF2O* → PFO* + F*", "face": "Rh(100)", "about": "Part of a network of reactions for the thermal atomic layer deposition of Rh on itself. The slab was cut from the crystal at rev-vdW-DF2's lattice (a = 3.811 Å), and is 7.6 Å thick, with its lowest 60% of atoms held. In rev-vdW-DF2 its surface energy is 14% above that of the lowest face that was tried, (111). In rev-vdW-DF2's tests of this slab with Cl, CO and an adatom, a finer k-mesh than the energies' moved an energy of adsorption by up to 0.01 eV (0.6%), a wider cell (where the site was the same) by 0.007 eV (0.4%), and more held layers by 0.02 eV (1.1%), where the percentages are of those energies' mean size.", "method": "Plane-wave PAW DFT in our DFT code. rev-vdW-DF2 made the structures and vibrations, from starts that learned potentials proposed, and r²SCAN+rVV10, optB88-vdW and RPBE are single points on those structures. optB88-vdW is close kin to rev-vdW-DF2, so their agreement shows little, and RPBE has no dispersion, so it binds large fragments too weakly. A star marks what is adsorbed. Each fragment is alone in its cell on a clean face, where a film that grows is crowded and rough. Energies are electronic, with no zero-point energy unless they say so. The slab is Rh80, with its lowest 48 atoms held, in a cell of 1.16 nm² by 25 Å, with a dipole correction. Its k-mesh is 2×2 shifted for structures and 3×3 for energies, which are extrapolated from a Gaussian smearing of 0.2 eV. Each energy had a search for lower electronic states. rev-vdW-DF2's also tested for a magnet, and the other methods have spin only where it found one. Wavenumbers are with the slab held still, so by the reduced mass the stretch of a bond to one of its atoms is too low, by up to about half where that atom is much the lighter. Reactants and products are each at their lowest found, and apart, from runs that aren't among those timed here. Atoms count as bonded within 1.22 times the sum of their covalent radii plus 0.1 Å, and hollows of different stacking aren't told apart.", "search": "The learned potential PET-MAD began 18 scans and 40 guesses with the bonds half made, and refined the lowest, which it also tried at 24 other places. Another learned potential climbed from 32 copies of the lowest tops. DFT tried 3 of the lowest paths, and a lower one may exist. Moves between sites and conformers are taken to be faster than the step. One calculator jumped between all these structures, which is the likely cause of any warning on its trajectory's energy.", "known_errors": ["Against 15 barriers of small molecules on Ru, Rh, Ir and NiAl, derived from measurements (three are those of functionals that match molecular beams, one of them RPBE), the mean absolute error was 0.41 eV (46% of the mean size) in rev-vdW-DF2, 0.50 (55%) in r²SCAN+rVV10, 0.35 (39%) in optB88-vdW and 0.16 (18%) in RPBE. On average rev-vdW-DF2 put the 7 from the gas 0.56 eV (77%) too low, the 5 splittings on the surface 0.29 eV (31%) too low and the 3 recombinations 0.28 eV (22%) too high. In rev-vdW-DF2, 29 differences between them of over 0.2 eV (0.87 on average) were 58% off, and 86% had the right sign. So rev-vdW-DF2 missed our pass mark (0.2 eV and 25%, with differences under 50% off and 85% right in sign). RPBE met it. Trends between faces are barely tested. No measured case had a halogen, a precursor or a large ligand, or was on Mo or a silicide.", "A random 162 steps were searched again on PET-MAD alone, about three times as hard and from another seed. In rev-vdW-DF2 its top was over 0.1 eV lower (about 14% of a typical barrier) in 24, and that much higher in 11. Only 10 of the lower ones were converged saddles that lead to the products, and those were at most 0.5 eV lower.", "As a test of the program alone, VASP made r²SCAN+rVV10 single points on the same structures for 1099 steps of smaller fragments without spin. Its barriers differed from our DFT code's by a mean 0.004 eV (0.6% of their mean size), and by at most 0.03."], "outcome": "The top is a saddle that was converged on DFT's forces, with a negative curvature along its mode. DFT relaxations from its two sides gave the structures before and after it. Those could stop at 0.05 eV/Å, so either may be a shelf and no true minimum.", "top_above_the_reactants_eV": {"rev-vdW-DF2": 0.94, "r²SCAN+rVV10": 0.97, "optB88-vdW": 0.95, "RPBE": 0.99, "range": "0.05 eV, 5% of their mean size (0.03 eV without RPBE)"}, "reaction_energy_eV": {"rev-vdW-DF2": 0.08, "r²SCAN+rVV10": 0.01, "optB88-vdW": 0.1, "RPBE": 0.16, "range": "0.15 eV, of values near zero (0.09 eV without RPBE)", "signs": "too near zero to tell"}, "rates": {"about": "By transition-state theory, at kT/h over the highest in free energy of the top and the two sides, with no tunnelling, diffusion or count of equivalent paths. Where two fragments meet, a constant is per site, and is to be multiplied by both coverages. The adsorbate's atoms vibrate harmonically on a rigid slab, with imaginary modes and those under 50 cm⁻¹ raised to that, which understates the entropy of what is loosely bound.", "°C": [200, 300, 400], "forward": {"rev-vdW-DF2_zero_point_change_to_the_top_eV": -0.04, "rev-vdW-DF2_prefactor_over_the_top_at_300_°C_per_s": "4.1e+12", "log10_rate_constant_per_s": {"rev-vdW-DF2": [3.0, 4.7, 5.9], "r²SCAN+rVV10": [2.6, 4.4, 5.7], "optB88-vdW": [2.9, 4.6, 5.8], "RPBE": [2.5, 4.3, 5.5], "range": [0.5, 0.4, 0.4], "range_without_RPBE": [0.4, 0.3, 0.2]}}, "backward": {"rev-vdW-DF2_zero_point_change_to_the_top_eV": 0.0, "rev-vdW-DF2_prefactor_over_the_top_at_300_°C_per_s": "3.8e+12", "log10_rate_constant_per_s": {"rev-vdW-DF2": [3.5, 5.1, 6.2], "r²SCAN+rVV10": [2.3, 4.1, 5.4], "optB88-vdW": [3.5, 5.1, 6.2], "RPBE": [3.8, 5.4, 6.4], "range": [1.5, 1.3, 1.0], "range_without_RPBE": [1.2, 1.0, 0.8]}}}, "in_rev-vdW-DF2": {"apart": {"PF2O*": "O to 2 Rh; P to 3 Rh", "F*": "F to 2 Rh", "PFO*": "O to 2 Rh; P to 4 Rh"}, "along_the_path": {"before": {"eV_against_the_top_on_the_structures_mesh": -0.91, "parting_P2–F3_Å": 1.59, "bonded": "O to 2 Rh; P to 3 Rh"}, "top": {"eV_against_the_top_on_the_structures_mesh": 0.0, "parting_P2–F3_Å": 2.19, "bonded": "O to 2 Rh; P to 4 Rh; F to 1 Rh"}, "after": {"eV_against_the_top_on_the_structures_mesh": -0.68, "parting_P2–F3_Å": 3.22, "bonded": "O to 2 Rh; P to 4 Rh; F to 2 Rh"}}, "at_the_top": {"bonds_to_the_slab_Å": {"O1–Rh(s)": [2.2, 2.25], "P2–Rh(s)": [2.22, 2.26, 2.83, 2.94], "F3–Rh(s)": [2.13]}, "own_bonds_Å": {"O1–P2": 1.57, "P2–F3": 2.19, "P2–F4": 1.57}, "bader_charge_e": -0.65, "bader_charges_e": {"O1": -1.26, "P2": 2.0, "F3": -0.62, "F4": -0.78}, "work_function_eV": {"clean": 5.37, "with_it": 5.78}, "d_band_centre_of_the_bonded_atoms_when_clean_eV": -1.69, "largest_move_of_a_slab_atom_Å": 0.17, "wavenumbers_cm-1": "189i 79 116 166 193 237 256 287 390 463 823 893", "structure_Å": "O1 0.00 0.00 1.74; P2 1.57 -0.14 1.65; F3 1.89 1.98 2.11; F4 2.03 -0.37 3.14; Rh(s) -0.37 -1.46 0.07; Rh(s) -0.39 1.35 0.05; Rh(s) 2.39 -1.46 0.07; Rh(s) 2.43 1.32 0.16"}}, "run_times": ["a search for a fragment's poses with the learned potential PET-MAD (84 atoms): 626 s on 16 vCPUs (Intel Xeon).", "a search for a step's saddles with the learned potential PET-MAD (84 atoms): 508 s on 16 vCPUs (AMD EPYC).", "rev-vdW-DF2 search for a saddle and its ends in our DFT code, with the learned potential PET-MAD choosing the steps (84 atoms): 1,276 s on 16 vCPUs (Intel Xeon).", "rev-vdW-DF2 relaxation of a slab in our DFT code (80 atoms): 67 s on 16 vCPUs (Intel Xeon).", "rev-vdW-DF2 single point on a slab in our DFT code, with a search for lower electronic states, 3 runs (80 to 84 atoms): 36 to 812 s each on 16 vCPUs (AMD EPYC, Intel Xeon).", "r²SCAN+rVV10 single point on a slab in our DFT code, with a search for lower electronic states, 2 runs (80 to 84 atoms): 157 to 263 s each on 16 vCPUs (AMD EPYC).", "optB88-vdW single point on a slab in our DFT code, with a search for lower electronic states, 2 runs (80 to 84 atoms): 64 to 129 s each on 16 vCPUs (AMD EPYC, Intel Xeon).", "RPBE single point on a slab in our DFT code, with a search for lower electronic states, 2 runs (80 to 84 atoms): 83 to 153 s each on 16 vCPUs (Intel Xeon).", "searches for saddles and their ends with a learned potential, and not DFT (84 atoms): 8 s on one shared H100.", "rev-vdW-DF2 force constants of an adsorbate by finite differences in our DFT code (84 atoms): 1,993 s on 16 vCPUs (Intel Xeon)."]}